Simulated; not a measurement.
{"formula": "Ba5GaI5", "space_group": "C2/m", "property": "electric field gradients and quadrupole couplings", "method": {"name": "r²SCAN+rVV10", "program": "dft", "known_error": "In our tests on 74 crystals, 83 quadrupole couplings of various elements lay typically 10% from the measured ones, and within 25% four times in five, though small ones can be far off."}, "notes": ["The gradients are for atoms at rest. Vzz is the tensor's principal value of largest size. A coupling is the size of eQVzz/h, for the isotope's tabulated quadrupole moment Q (Stone, IAEA, INDC(NDS)-0833, 2021). A site's number counts its element's sites in the structure's order.", "Spin–orbit coupling is left out, which can move the gradients at and beside I. In our tests it moved some heavy elements' by next to nothing, and Bi's in Bi₂Se₃ by over half."], "caution": "Some of these results are doubtful; see the notes after them.", "structure": {"cell": {"a": 15.846, "b": 6.944, "c": 9.948, "beta": 109.11}, "sites": [["Ba", "2a", 0, 0, 0], ["Ba", "4i", 0.3481, 0, 0.6889], ["Ba", "4i", 0.3482, 0, 0.1545], ["Ga", "2b", 0, 0.5, 0], ["I", "2d", 0, 0.5, 0.5], ["I", "4i", 0.1664, 0, 0.8238], ["I", "4i", 0.1834, 0, 0.338]], "relaxed_in": "r²SCAN+rVV10", "starting_structure": "a calculated one from the Alexandria database"}, "values": {"sites": {"Ba1": {"Vzz_1e21_V_per_m2": -17.6, "asymmetry": 0.06, "isotope": "137Ba", "quadrupole_coupling_size_MHz": 101, "highest_NQR_line_MHz": 50.4}, "Ba2": {"Vzz_1e21_V_per_m2": -8.12, "asymmetry": 0.03, "isotope": "137Ba", "quadrupole_coupling_size_MHz": 46.3, "highest_NQR_line_MHz": 23.2}, "Ba3": {"Vzz_1e21_V_per_m2": -8.43, "asymmetry": 0.05, "isotope": "137Ba", "quadrupole_coupling_size_MHz": 48.1, "highest_NQR_line_MHz": 24.1}, "Ga": {"Vzz_1e21_V_per_m2": 2.52, "asymmetry": 0.53, "isotope": "69Ga", "quadrupole_coupling_size_MHz": 10.4, "highest_NQR_line_MHz": 5.45}, "I1": {"Vzz_1e21_V_per_m2": -8.38, "asymmetry": 0.08, "Vzz_axis": "along b", "isotope": "127I", "quadrupole_coupling_size_MHz": 139, "highest_NQR_line_MHz": 41.8}, "I2": {"Vzz_1e21_V_per_m2": -2.76, "asymmetry": 0.73, "Vzz_axis": "towards a neighbouring Ba", "isotope": "127I", "quadrupole_coupling_size_MHz": 46.0, "highest_NQR_line_MHz": 12.7}, "I3": {"Vzz_1e21_V_per_m2": -2.49, "asymmetry": 0.11, "Vzz_axis": "towards a neighbouring Ba", "isotope": "127I", "quadrupole_coupling_size_MHz": 41.5, "highest_NQR_line_MHz": 12.4}}}, "ground_state": {"method": "r²SCAN+rVV10", "program": "dft", "energy_above_hull_meV_per_atom": 29, "magnetic_order": "none"}, "notes_on_the_results": {"notes": ["By Löwdin's projections, I1's p orbital along the axis of Vzz holds 1.86 electrons, and the two across it 1.75 each on average; I2's p orbital along the axis of Vzz holds 1.80 electrons, and the two across it 1.76 each on average; I3's p orbital along the axis of Vzz holds 1.81 electrons, and the two across it 1.76 each on average. These counts move charge from anions to cations, so they compare only between sites with like neighbours, and to about 0.03 electron. In our tests an imbalance of under 0.2 electron followed the gradient poorly.", "At Ba1, Ba2, Ba3 and Ga, a coarser mesh of k-points may change the gradient by up to a quarter, or by 0.04 × 10²¹ V/m² where it is small."]}, "run_times": {"this_property": ["r²SCAN+rVV10 single point with electric field gradients, 2 runs (11 atoms): 24 s (200 k-points) and 34 s (420 k-points) on 16 vCPUs (AMD EPYC).", "r²SCAN+rVV10 single point (11 atoms, 200 k-points): 31 s on 16 vCPUs (AMD EPYC).", "Together these used 24 vCPU-minutes."]}}